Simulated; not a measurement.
{"property": "binding of a point defect to a dislocation", "host": "InP", "host_structure": "zinc-blende", "dislocation": "Lomer edge dislocation", "burgers_vector": "1/2⟨110⟩, 4.18 Å long", "line": "⟨110⟩", "glide_plane": "{001}", "core": "P core", "form": "5/7 ring (rings as seen along the line)", "defect": "Sn in place of In", "series": ["Substitutes for In, and its vacancy, at the Lomer edge dislocation (P core) in InP, by defect", "Sn in place of In at the dislocations of InP, by dislocation"], "definition": "The defect's energy in the perfect crystal less that at its best place found at the core, each over the same cell without it, so that a positive value means attraction. The defect is defined by the atoms added and removed, and may take any shape. The main value has the Fermi level at the middle of each method's own gap, and on each side the charge that HSE06 makes stable there, among those found. The cores' own bands keep their filling.", "cell": "A periodic cell of 560 atoms, 16.7 Å long along the line, has two straight dislocations of opposite sign. Each lies 21 Å from the nearest other, and the cell was strained to cancel its mean stress, except along the line. The two cores are chemically unlike, and can carry opposite charges, which shifts each one's electrostatic potential. One dislocation takes the defect.", "method": "Plane-wave PAW DFT in our DFT code, at 0 K, with no vibrations or spin–orbit coupling. Every run has a cutoff of 330 eV (the middle of its fade, and below the program's default for many elements) and Gaussian smearing of 0.01 eV. r²SCAN relaxed the structures, at its own lattice. The values in HSE06 and a dielectric-dependent r²SCAN hybrid (10.3% exact exchange, which is 1/ε∞ in r²SCAN) are single points on those. Each supercell's energy follows our DFT code's search for lower electronic states, magnetic ones included. The reference is a perfect supercell of 576 atoms with the same length along the line. Forces are under 0.02 eV/Å, at the k-point (¼, ¼, ¼). Charged cells have Kumagai and Oba's correction, with r²SCAN's static permittivity (a mean of 12.7), and the two cells are aligned by the potential at the atoms farthest from the cores. A charge counts only where our own test finds its carriers bound to the defect, and not spread through the cell or along a core. A carrier that only a hybrid's own relaxation would trap is missed.", "search": "At the core the learned potential PET-MAD made 55 relaxations, from unlike sites and from random leaps. At each charge of the main search another learned potential relaxed 33 starts. DFT relaxed 13 structures: the lowest of those and some sites picked for their strain or bonding, and at other charges its own lowest and some with a bond opened. The perfect crystal was searched likewise, with 3 in DFT.", "known_errors": "This kind of calculation missed its small check against measurements. In Si, r²SCAN binds neutral O 44% and neutral B 90% more strongly than measured, and neutral Au 53% more weakly, though measurements average over sites. A weaker check of sites, mostly against images of nitride alloys, passed with 9 of 10: in eight cases in GaN, AlN and diamond (four from one experiment) r²SCAN puts the solute on the observed side of the core, as its size alone would, and in GaN it picks the dislocation that gathers more Al, but not the one that gathers more Mg. Binding energies in other hosts, and the charge levels, are unchecked. In 15 repeats, a cell with 1.8 times the atoms changed r²SCAN's binding by 0.025 eV (3%) on average, and by up to 0.08 eV (20%) for a charged dopant in GaAs. In 5, a longer line changed it by 0.016 eV (1%) on average. In 29 random cases, two searches from different seeds, one twice as wide and neither with exchanges of atoms, gave main values within 0.05 eV in 25. For a vacancy and an interstitial in SiC they differed by 0.6 and 0.7 eV (19 and 66%). In 6 cases the energy at some charge differed by over 0.1 eV, so the other charges and the levels are less sure. On 67 bindings in 14 semiconductors, r²SCAN in VASP differed by 0.024 eV (2%) on average, and at most by 0.18 eV (43%), for Cu in InP. That leaves out five in which VASP ended in another spin state, and those in which it gave no value. In 58 tests of r²SCAN, PBEsol and RPBE on small cells, these settings gave forces within 0.5% of those at 600 eV with the default cores.", "doubts": ["A charged defect's binding here includes the electrostatic potential of a charged line, which depends on the distance to the other core, and in a real crystal on its screening.", "Some of these results are doubtful; see the notes after them."], "charge": {"at_the_core": 1, "in_the_perfect_crystal": 1}, "binding_energy_eV": {"r²SCAN": 0.13, "HSE06": 0.13, "dielectric-dependent r²SCAN hybrid": 0.12}, "agreement": "All find attraction. They span 0.01 eV, or 8% of their mean size.", "by_charge": {"+1": {"r²SCAN at the core": "4 P at 2.47 Å, 0.0 μB", "r²SCAN in the perfect crystal": "4 P at 2.54 Å, 0.0 μB", "binding_eV": {"r²SCAN": 0.13, "HSE06": 0.13}}, "0": {"r²SCAN at the core": "leaves electrons in a band", "r²SCAN in the perfect crystal": "leaves electrons in a band"}, "−1": {"r²SCAN at the core": "leaves electrons in a band", "r²SCAN in the perfect crystal": "leaves electrons in a band"}}, "charge_levels": {"about": "Transitions between the charges that count, in eV above the perfect crystal's valence edge, so with no shallow, hydrogen-like ones. HSE06 has only the charges that r²SCAN makes stable, or nearly so, in or near its gap, at the core or in the crystal. The core's are given only within the window in which the clean core stays neutral, as judged by the clean array's bands and by opening a bond to trap two carriers.", "r²SCAN": {"crystal's_gap": 1.03, "in_the_perfect_crystal": "none found", "window": [0.37, 0.61], "at_the_core": "none found", "binding_eV_with_the_Fermi_level_at_the_window's_ends": [0.13, 0.13]}, "HSE06": {"crystal's_gap": 1.36, "in_the_perfect_crystal": "none found", "window": [0.44, 0.91], "at_the_core": "none found", "binding_eV_with_the_Fermi_level_at_the_window's_ends": [0.13, 0.13]}}, "by_place": {"about": "r²SCAN's binding at each unlike place that it relaxed, with the charge +1 there and in the perfect crystal. ", "columns": ["x from the core's middle (Å)", "y", "the clean site's volume (% over the crystal's)", "nearest atoms", "binding (eV)"], "rows": [[0.0, 4.7, -8.1, "4 P at 2.47 Å", 0.13], [-10.2, 7.1, -0.2, "4 P at 2.51–2.56 Å", 0.0, "between the dislocations"], [9.6, 1.1, 0.7, "4 P at 2.49–2.62 Å", -0.02], [-1.7, 1.7, -5.1, "4 P at 2.44–2.58 Å", -0.12], [7.0, -1.8, 1.5, "4 P at 2.52–2.64 Å", -0.18], [0.0, -4.6, 14.6, "4 P at 2.58–2.69 Å", -0.58]]}, "structures_in_r²SCAN": {"about": "Of the main states. Atoms are given in Å from the guest, with z along the line, and at the core y normal to {001}. The crystal's nearest neighbours are 2.56 Å apart. A Löwdin charge depends on its basis, and suits only a comparison of the two places.", "clean_core": {"period_ang": 4.18, "in_8.35_ang_of_line": {"rings_of_3_4_5_or_7_atoms": {"5": 4, "7": 4}, "atoms_without_their_four_usual_neighbours": {"P bonded to 3 In and 1 P": 4}}, "shortest_and_longest_bonds_ang": {"In–P": [2.47, 2.72], "P–P": [2.23, 2.23]}, "least_and_greatest_bond_angle_deg": [92, 129]}, "at_the_core": {"ang_from_the_core's_middle": 4.7, "side": "the extra half-plane's (compressed)", "clean_site's_Voronoi_volume_percent_over_the_crystal's": -8.1, "clean_site's_neighbours": {"P": 4}, "electron's_potential_energy_at_the_clean_site_over_the_far_atoms'_eV": 0.08, "nearest_atoms": "4 P at 2.47 Å", "ang_off_its_site": 0.02, "host_atoms_that_moved_over_0.3_bonds": 0, "Lowdin_charge_e": 0.62, "moment_added_to_the_cell_muB": 0.0, "charge_correction_eV": 0.06, "atoms": ["Sn 0.00 0.00 0.00", "P -2.09 1.32 0.00", "P 2.09 1.32 0.00", "P 0.00 -1.34 -2.08", "P 0.00 -1.34 2.08", "In 4.01 -0.33 0.00", "In -4.01 -0.33 0.00", "In -2.10 2.74 -2.11", "In 2.10 2.74 -2.11", "In 2.10 2.74 2.11", "In -2.10 2.74 2.11", "In 1.79 -3.07 2.07", "In -1.79 -3.07 -2.07", "In -1.79 -3.07 2.07", "In 1.80 -3.07 -2.07", "In 0.00 0.05 -4.19", "In 0.00 0.05 4.19", "P 1.12 -4.45 0.00", "P -1.12 -4.45 0.00", "P 0.00 4.09 -2.09", "P 0.00 4.09 2.09"]}, "in_the_perfect_crystal": {"nearest_atoms": "4 P at 2.54 Å", "ang_off_its_site": 0.0, "host_atoms_that_moved_over_0.3_bonds": 0, "Lowdin_charge_e": 0.59, "moment_added_to_the_cell_muB": 0.0, "charge_correction_eV": 0.06, "atoms": ["Sn 0.00 0.00 0.00", "P -2.39 -0.85 0.00", "P 0.00 2.54 0.00", "P 1.20 -0.85 2.07", "P 1.20 -0.85 -2.07", "In -3.62 0.02 -2.12", "In 1.20 -3.44 -2.08", "In 3.64 0.02 -2.08", "In 3.64 0.02 2.08", "In 1.20 -3.44 2.08", "In -3.62 0.02 2.12", "In -1.22 3.41 2.12", "In -1.22 3.41 -2.12", "In -2.40 -3.44 0.00", "In 2.45 3.41 0.00", "In -0.02 0.02 4.20", "In -0.02 0.02 -4.20"]}}, "notes_on_the_results": {"doubts": ["So whatever happens over about 5 Å from a core may owe more to the cell than to a lone dislocation."]}, "run_times": ["r²SCAN relaxation of the host alone in the dipole's cell, with a search for lower electronic states, in our DFT code (560 atoms): 52 s on one H200.", "a search of a defect's sites and shapes, with the learned potential PET-MAD, 2 runs (560 to 576 atoms): 157 to 217 s each on 16 vCPUs (AMD EPYC).", "r²SCAN relaxation of the defect in the dipole's cell, with a search for lower electronic states, in our DFT code, 13 runs (560 atoms): 44 to 122 s each on one H100.", "relaxations with a learned potential, and not DFT, 6 runs (560 to 576 atoms): 5 to 10 s each on one shared H100.", "HSE06 single point of the defect in the dipole's cell, with a search for lower electronic states, in our DFT code (560 atoms): 115 s on one H100.", "HSE06 single point of the host alone in the dipole's cell, with a search for lower electronic states, in our DFT code (560 atoms): 99 s on one H200.", "r²SCAN relaxation of carriers that the clean core traps, in the dipole's cell, with a search for lower electronic states, in our DFT code, 2 runs (560 atoms): 76 to 107 s each on one H200.", "dielectric-dependent r²SCAN hybrid single point of the defect in the dipole's cell, with a search for lower electronic states, in our DFT code (560 atoms): 147 s on one H100.", "dielectric-dependent r²SCAN hybrid single point of the host alone in the dipole's cell, with a search for lower electronic states, in our DFT code (560 atoms): 132 s on one H200.", "r²SCAN relaxation of the host alone in the perfect supercell, with a search for lower electronic states, in our DFT code (576 atoms): 46 s on one H100.", "r²SCAN relaxation of the defect in the perfect supercell, with a search for lower electronic states, in our DFT code, 3 runs (576 atoms): 51 to 76 s each on one H100.", "HSE06 single point of the defect in the perfect supercell, with a search for lower electronic states, in our DFT code (576 atoms): 124 s on one H100.", "HSE06 single point of the host alone in the perfect supercell, with a search for lower electronic states, in our DFT code (576 atoms): 111 s on one H200.", "dielectric-dependent r²SCAN hybrid single point of the defect in the perfect supercell, with a search for lower electronic states, in our DFT code (576 atoms): 165 s on one H100.", "dielectric-dependent r²SCAN hybrid single point of the host alone in the perfect supercell, with a search for lower electronic states, in our DFT code (576 atoms): 148 s on one H200."]}